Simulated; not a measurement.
{"formula": "Bi14CrO24", "space_group": "P1", "property": "orbital make-up of the electronic states", "method": {"name": "r²SCAN, with Löwdin's projections of the states", "program": "our DFT code", "known_error": "In our tests on 61 crystals, our DFT code and VASP agreed within 0.05 eV on a centre and 1 point on a share nine times in ten, but another choice of orbitals often changes a share by 10 to 60% of itself, and typically moves a centre by 0.1 eV, or by 0.3 for an early metal's d and 0.7 for a metal's p."}, "notes": ["Our DFT code projects the states on free atoms' orbitals, made orthogonal by Löwdin's method, and our own script averages over energy, so counts and shares are approximate.", "A shell's centre is the mean energy of the middle 80% of its filled states, over all its element's atoms, and its marks are the means around their 10% and 90% points. Its count includes its share of the bonds, so a formally empty shell has one too.", "What a shell has below the lowest energy that is counted, as in the 2s bands of N, O and F, is left out, so its count can be short.", "Energies are from the valence-band top, and states are counted down to −12 eV, or −17 for Bi 6s. A shell may have gaps between its marks, so its centre is a mean and needn't be a level. Weight in a distant band can pull a mark far out, and the centre too.", "The shares of the highest filled and the lowest empty state are means over any states that are degenerate with them. Those within 0.3 eV can differ, since a flatter band nearby can outweigh that state.", "The rest of the states lies in shells that aren't named, such as most elements' outer s, or in no orbital, as between the atoms. Most metals' empty p shells aren't projected on, so their neighbours' counts and shares take in part of that weight.", "These states are calculated without spin–orbit coupling, which would split Bi 6p."], "values": {"filled_shells": {"Bi 6s": {"electrons_per_atom": 1.7, "centre_eV": -8.0, "lower_mark_eV": -9.9, "upper_mark_eV": -0.8}, "Bi 6p": {"electrons_per_atom": 1.4, "centre_eV": -3.23, "lower_mark_eV": -4.8, "upper_mark_eV": -0.9}, "Cr 3d": {"electrons_per_atom": 3.9, "centre_eV": -4.3, "lower_mark_eV": -4.8, "upper_mark_eV": -3.0}, "O 2p": {"electrons_per_atom": 5.0, "centre_eV": -2.35, "lower_mark_eV": -5.3, "upper_mark_eV": -0.6}}, "shares_within_0.3_eV_of_the_valence_band_top_percent": {"O 2p": 71, "Bi 6s": 15, "Bi 6p": 11, "Cr 3d": 1, "the rest": 2}, "shares_within_0.3_eV_of_the_conduction_band_bottom_percent": {"Cr 3d": 50, "O 2p": 38, "Bi 6p": 5, "Bi 6s": 1, "the rest": 5}, "shares_of_the_highest_filled_state_percent": {"O 2p": 70, "Bi 6s": 16, "Bi 6p": 11, "Cr 3d": 1, "the rest": 2}, "shares_of_the_lowest_empty_state_percent": {"Cr 3d": 51, "O 2p": 37, "Bi 6p": 6, "Bi 6s": 1, "the rest": 5}}, "structure": {"cell": {"a": 8.727, "b": 8.737, "c": 10.512, "alpha": 65.93, "beta": 65.79, "gamma": 89.85}, "sites": [["Bi", "1a", 0, 0, 0], ["Bi", "1a", 0.0268, 0.4909, 0.6624], ["Bi", "1a", 0.1129, 0.9321, 0.3518], ["Bi", "1a", 0.1961, 0.4048, 0.9969], ["Bi", "1a", 0.2491, 0.8374, 0.661], ["Bi", "1a", 0.3343, 0.3363, 0.3271], ["Bi", "1a", 0.4037, 0.8053, 0.0042], ["Bi", "1a", 0.5312, 0.7465, 0.3216], ["Bi", "1a", 0.5959, 0.2126, 0.9999], ["Bi", "1a", 0.6745, 0.7091, 0.6698], ["Bi", "1a", 0.7403, 0.1459, 0.3266], ["Bi", "1a", 0.812, 0.6199, 0.9807], ["Bi", "1a", 0.8982, 0.0581, 0.6679], ["Bi", "1a", 0.9352, 0.5518, 0.3216], ["Cr", "1a", 0.4774, 0.3002, 0.6322], ["O", "1a", 0.0051, 0.8765, 0.8231], ["O", "1a", 0.0723, 0.5809, 0.8171], ["O", "1a", 0.0846, 0.3956, 0.422], ["O", "1a", 0.1341, 0.7665, 0.1738], ["O", "1a", 0.1591, 0.0324, 0.5104], ["O", "1a", 0.2269, 0.732, 0.508], ["O", "1a", 0.2751, 0.2239, 0.6929], ["O", "1a", 0.2875, 0.2719, 0.1718], ["O", "1a", 0.354, 0.6454, 0.9063], ["O", "1a", 0.4695, 0.9435, 0.1634], ["O", "1a", 0.4645, 0.6056, 0.1596], ["O", "1a", 0.4917, 0.4487, 0.6885], ["O", "1a", 0.5697, 0.3877, 0.4401], ["O", "1a", 0.581, 0.9039, 0.4208], ["O", "1a", 0.5753, 0.1469, 0.696], ["O", "1a", 0.6414, 0.2735, 0.1548], ["O", "1a", 0.7047, 0.8145, 0.8258], ["O", "1a", 0.7677, 0.5126, 0.8194], ["O", "1a", 0.7992, 0.7834, 0.1487], ["O", "1a", 0.8462, 0.1557, 0.9062], ["O", "1a", 0.8606, 0.9721, 0.5093], ["O", "1a", 0.9225, 0.6707, 0.5087], ["O", "1a", 0.9561, 0.0885, 0.18], ["O", "1a", 0.9805, 0.4598, 0.1453]], "relaxed_in": "r²SCAN", "starting_structure": "a calculated one from the Materials Project"}, "ground_state": {"method": "r²SCAN", "program": "our DFT code", "energy_above_hull_meV_per_atom": 0, "magnetic_order": "none"}, "notes_on_the_results": {"notes": ["The remaining notes are on the crystal's structure and ground state.", "Without spin–orbit coupling, a wide gap in r²SCAN of an oxide of Bi is typically within about 10% of the measured edge of absorption."]}, "run_times": {"this_property": ["Our DFT code, r²SCAN single point with density of states (39 atoms, 48 k-points, 7×7×7 k-mesh for the density of states): 6.9 min on 16 vCPUs (AMD EPYC)."]}}